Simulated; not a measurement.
{"fragment": "CHCCHCCCH", "formula": "C6H3", "face": "Ru(10-11)", "about": "Part of a network of reactions for the thermal atomic layer deposition of Ru on itself. The slab was cut from the crystal at rev-vdW-DF2's lattice (a = 2.711, c = 4.276 Å), and is 6.5 Å thick, with its lowest 50% of atoms held. In rev-vdW-DF2 its surface energy is 10% above that of the lowest face that was tried, (0001). In rev-vdW-DF2's tests of this slab with Cl, CO and an adatom, a finer k-mesh than the energies' moved an energy of adsorption by up to 0.02 eV (1.0%), a wider cell (where the site was the same) by 0.008 eV (0.4%), and more held layers by 0.09 eV (4.8%), where the percentages are of those energies' mean size.", "method": "Plane-wave PAW DFT. rev-vdW-DF2 made the structures and vibrations, from starts that learned potentials proposed, and r²SCAN+rVV10, optB88-vdW and RPBE are single points on those structures. optB88-vdW is close kin to rev-vdW-DF2, so their agreement shows little, and RPBE has no dispersion, so it binds large fragments too weakly. A star marks what is adsorbed. Each fragment is alone in its cell on a clean face, where a film that grows is crowded and rough. Energies are electronic, with no zero-point energy unless they say so. The slab is Ru56, with its lowest 28 atoms held, in a cell of 0.93 nm² by 22.5 Å, with a dipole correction. Its k-mesh is 2×2 shifted for structures and 3×3 for energies, which are extrapolated from a Gaussian smearing of 0.2 eV. Each energy had a search for lower electronic states. rev-vdW-DF2's also tested for a magnet, and the other methods have spin only where it found one. Free molecules and solids were relaxed in rev-vdW-DF2 too, in cells and meshes of their own, and each method has one cutoff for them and the slab. Atoms count as bonded within 1.22 times the sum of their covalent radii plus 0.1 Å, and hollows of different stacking aren't told apart. Wavenumbers are with the slab held still, so by the reduced mass the stretch of a bond to one of its atoms is too low, by up to about half where that atom is much the lighter.", "search": "The learned potential PET-MAD relaxed 112 starts, which were made by docking it at random sites. It then tried 96 changes to the lowest. Another learned potential relaxed 144 more starts. DFT relaxed 5 of the proposed structures.", "known_errors": ["Against 9 binding energies of H, O and small molecules on Ru, Rh and Ir, derived from measurements, the mean absolute error was 0.33 eV (29% of the mean size) in rev-vdW-DF2, 0.49 (43%) in r²SCAN+rVV10, 0.33 (29%) in optB88-vdW and 0.29 (25%) in RPBE. In rev-vdW-DF2, all of them were too strong. RPBE's error is mostly that of NH₃ and two alkanes, which it binds too weakly or not at all. In rev-vdW-DF2, 7 differences between them of over 0.2 eV (0.61 on average) were 25% off, and 100% had the right sign. So rev-vdW-DF2 missed our pass mark (0.2 eV and 25%, with differences under 50% off and 85% right in sign). Trends between faces are barely tested. No measured case had a halogen, a precursor or a large ligand, or was on Mo or a compound.", "A random 75 early fragments were searched again, about three times as hard and from another seed. In rev-vdW-DF2 that found a state over 0.1 eV lower (3% of a mean formation energy) in 6 of them, by at most 0.8 eV. The larger ones among them had had about 50 to 65 starts on PET-MAD, where later ones have 112."], "first_starts_that_became_something_else_on_PET-MAD": {"CHCCHCCC* + H*": 2, "cyclo[CCCH(CCH)CH]*": 1}, "formation_energy_eV": {"reaction": "6 CH4(g) → CHCCHCCCH* + 10.5 H2(g)", "rev-vdW-DF2": 5.19, "r²SCAN+rVV10": 5.87, "optB88-vdW": 5.45, "RPBE": 7.46, "range": "2.27 eV, 38% of their mean size (0.68 eV without RPBE)", "signs": "agree"}, "in_rev-vdW-DF2": {"bonded": "C to 2 Ru (×5); C to 1 Ru", "bonds_to_the_slab_Å": {"C1–Ru(s)": [2.1, 2.1], "C3–Ru(s)": [2.08, 2.22], "C4–Ru(s)": [2.08, 2.25], "C5–Ru(s)": [2.24], "C7–Ru(s)": [2.07, 2.11], "C8–Ru(s)": [2.11, 2.17]}, "own_bonds_Å": {"C1–H2": 1.1, "C1–C3": 1.42, "C3–C4": 1.39, "C4–C5": 1.41, "C5–H6": 1.1, "C5–C7": 1.45, "C7–C8": 1.43, "C8–H9": 1.1}, "bader_charge_e": -1.23, "bader_charges_e": {"C1": -0.29, "H2": 0.06, "C3": -0.25, "C4": -0.27, "C5": -0.02, "H6": 0.07, "C7": -0.28, "C8": -0.3, "H9": 0.05}, "work_function_eV": {"clean": 5.2, "with_it": 4.61}, "d_band_centre_of_the_bonded_atoms_when_clean_eV": -1.38, "largest_move_of_a_slab_atom_Å": 0.13, "wavenumbers_cm-1": "187 250 278 325 355 390 403 415 421 452 496 574 588 623 654 804 815 972 1008 1059 1134 1223 1324 1545 2955 2967 3020", "poses_and_their_eV_above_it_on_the_structures_mesh": [["C to 2 Ru (×5); C to 1 Ru", 0.0], ["C to 3 Ru; C to 2 Ru (×4); C to 1 Ru", 0.21], ["C to 2 Ru (×5); C to 1 Ru", 0.21], ["C to 2 Ru (×5); C to 1 Ru", 0.23], ["C to 2 Ru (×5); C to 1 Ru", 0.32]], "structure_Å": "C1 0.00 0.00 1.48; H2 -0.47 0.05 2.47; C3 1.41 -0.04 1.30; C4 2.62 0.59 1.53; C5 3.88 0.68 2.15; H6 4.13 0.10 3.04; C7 4.87 1.42 1.39; C8 6.30 1.44 1.36; H9 6.88 1.41 2.30; Ru(s) -0.65 1.44 0.09; Ru(s) -0.75 -1.37 0.07; Ru(s) 1.98 1.40 -0.28; Ru(s) 1.89 -1.35 -0.24; Ru(s) 4.19 -0.06 0.06; Ru(s) 4.19 2.85 0.06; Ru(s) 6.85 2.71 -0.23; Ru(s) 6.80 0.07 -0.24"}, "run_times": ["a search for a fragment's poses with the learned potential PET-MAD (65 atoms): 451 s on 16 vCPUs (AMD EPYC).", "relaxations with a learned potential, and not DFT (65 atoms): 16 s on one shared H100.", "rev-vdW-DF2 relaxation of a slab, 6 runs (56 to 65 atoms): 27 to 130 s each on 16 vCPUs (AMD EPYC, Intel Xeon).", "rev-vdW-DF2 single point on a slab, with a search for lower electronic states, 3 runs (56 to 65 atoms): 19 to 495 s each on 16 vCPUs (AMD EPYC, Intel Xeon).", "r²SCAN+rVV10 single point on a slab, with a search for lower electronic states, 2 runs (56 to 65 atoms): 93 to 134 s each on 16 vCPUs (AMD EPYC).", "optB88-vdW single point on a slab, with a search for lower electronic states, 2 runs (56 to 65 atoms): 45 to 48 s each on 16 vCPUs (AMD EPYC).", "RPBE single point on a slab, with a search for lower electronic states, 2 runs (56 to 65 atoms): 65 to 110 s each on 16 vCPUs (Intel Xeon).", "rev-vdW-DF2 force constants of an adsorbate by finite differences in the DFT code, 2 runs (65 atoms): 345 to 622 s each on 16 vCPUs (AMD EPYC, Intel Xeon)."]}